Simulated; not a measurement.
{"formula": "KNaNdNbO5", "space_group": "P4/nmm", "property": "band gap under pressure", "method": {"name": "r²SCAN, from cells of slightly less and more volume with the shape and atoms relaxed, at 0 K", "program": "our DFT code", "known_error": "In our tests of r²SCAN on nine mostly stiff crystals without moments, the gap's dE/d ln V was on average 1.0 eV from the measured one and its dE/dP 7 meV per GPa, though a soft crystal's error per GPa can be many times that; none of those tests used our PAW files with 4f in the core."}, "notes": ["With 4f held in the core, the band edges are those of the other electrons, and the real crystal may have a 4f level between them.", "The remaining notes are on the crystal's structure and ground state.", "Nd is calculated as trivalent, with its 4f electrons held in the core, so their moment and levels are left out. Its PAW file is pslibrary's, regenerated with an added f projector that was set by agreement with VASP.", "The gap in r²SCAN is usually too narrow, but the 4f levels that are left out, above all Pr's and Tb's, can really lie inside a wide gap, and make the real one narrower still."], "caution": "Some of these results are doubtful; see the notes after them.", "values": {"gap_slope_with_pressure_meV_per_GPa": 11.2, "gap_slope_with_log_volume_eV": -0.91, "least_direct_gap_slope_with_log_volume_eV": -0.92, "hydrostatic_bulk_modulus_GPa": 81.3}, "structure": {"origin_choice": 2, "cell": {"a": 5.736, "c": 8.247}, "sites": [["K", "2a", 0.75, 0.25, 0], ["Na", "2c", 0.25, 0.25, 0.2413], ["Nd", "2b", 0.75, 0.25, 0.5], ["Nb", "2c", 0.25, 0.25, 0.7439], ["O", "2c", 0.25, 0.25, 0.9667], ["O", "8j", 0.0199, 0.0199, 0.6725]], "relaxed_in": "r²SCAN", "starting_structure": "a calculated one from the Materials Project"}, "ground_state": {"method": "r²SCAN", "program": "our DFT code", "energy_above_hull_meV_per_atom": 0, "band_gap_eV": 3.84, "magnetic_order_without_4f_moments": "none"}, "notes_on_the_results": {"notes": ["With 2% less and more volume (steps of 0.02 in ln V), and the shape and atoms relaxed, the pressure changes by +1.72 and −1.54 GPa, which is a bulk modulus of 81.3 GPa. Each 1% of volume changes a by 0.25% and c by 0.50%.", "The r²SCAN gap changes by +16 meV when squeezed and by −20 meV when stretched, so dE/d ln V is −0.91 eV and dE/dP is 11.2 meV per GPa.", "The gap stays direct, so the least direct gap has nearly the same slope.", "A slope of under 1 eV in the volume is within the method's error, so even its sign is unsure."]}, "run_times": {"this_property": ["Our DFT code, r²SCAN relaxation in a fixed cell, 5 runs (18 atoms, 150 k-points): from 9 s (1 step) to 19 s (5 steps) on 16 vCPUs (AMD EPYC), summing to 70 s.", "Our DFT code, r²SCAN single point with band energies, 3 runs (18 atoms, 36 k-points, bands at 16 k-points): 23 to 24 s each on 4 vCPUs (AMD EPYC), summing to 71 s.", "Together these used 23 vCPU-minutes."]}}